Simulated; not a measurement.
{"formula": "LaPaTe4", "space_group": "P2_1/m", "property": "orbital make-up of the electronic states", "method": {"name": "r²SCAN+rVV10, with Löwdin's projections of the states", "program": "our DFT code", "known_error": "In our tests on 61 crystals, our DFT code and VASP agreed within 0.05 eV on a centre and 1 point on a share nine times in ten, but another choice of orbitals often changes a share by 10 to 60% of itself, and typically moves a centre by 0.1 eV, or by 0.3 for an early metal's d and 0.7 for a metal's p."}, "notes": ["Our DFT code projects the states on free atoms' orbitals, made orthogonal by Löwdin's method, and our own script averages over energy, so counts and shares are approximate.", "A shell's centre is the mean energy of the middle 80% of its filled states, over all its element's atoms, and its marks are the means around their 10% and 90% points. Its count includes its share of the bonds, so a formally empty shell has one too.", "Energies are from the Fermi level, and states are counted down to −12 eV, or −17 for La 5d, Pa 6d, Te 5s and Te 5p. A shell may have gaps between its marks, so its centre is a mean and needn't be a level. Weight in a distant band can pull a mark far out, and the centre too.", "In reality the 5f states of Pa are much changed by spin–orbit coupling and by correlation, which are left out, so their figures are only a rough guide.", "Densities of states are of both spins, and are converged to about 5%, except beside narrow peaks and in dips. Those at the Fermi level are averaged over about 0.1 eV, so beside a steep edge they take in its tail.", "The rest of the states lies in shells that aren't named, such as most elements' outer s, or in no orbital, as between the atoms. Most metals' empty p shells aren't projected on, so their neighbours' counts and shares take in part of that weight.", "The d shells of La and Pa are wide enough to take in part of the neighbours' states, so their weight in the filled states and at the Fermi level can be too high.", "The f shell of La is empty in the free atom, so its count is mixed in from other states, and its weight in the filled states and at the Fermi level depends much on the projection.", "These states are calculated without spin–orbit coupling, which would split Te 5p.", "The remaining notes are on the crystal's structure and ground state.", "Few compounds of Pa have been made, so a missing competing phase is likelier than usual.", "A partly filled 5f shell has several states in r²SCAN, and a calculation can end in one that is up to 0.1 eV per atom above the lowest, with another gap and another ranking of the magnetic orders. In our tests, r²SCAN's volumes for metals with moments on uranium, plutonium or americium ran from 6% too small to 15% too large.", "The ground state's moments on protactinium are the spins alone, without the orbital moments that spin–orbit coupling brings. The real moments on protactinium, and their order, may be quite different, and in many such metals they vanish.", "DFT can miss strong correlation in the 5f bands of protactinium, so the real states at the Fermi level may be quite different.", "r²SCAN+rVV10 can give a metal moments that are too large, or that the real one lacks, and can choose the wrong order."], "caution": "The crystal's structure or ground state is in some doubt; see the notes after the results.", "structure": {"cell": {"a": 7.347, "b": 6.229, "c": 8.886, "beta": 107.57}, "sites": [["La", "2e", 0.2384, 0.25, 0.4343], ["Pa", "2e", 0.2348, 0.25, 0.9338], ["Te", "2e", 0.9175, 0.25, 0.0966], ["Te", "2e", 0.9222, 0.25, 0.6141], ["Te", "4f", 0.4971, 0.5012, 0.7618]], "relaxed_in": "r²SCAN+rVV10", "starting_structure": "a calculated one from the Alexandria database"}, "values": {"filled_shells": {"La 5d": {"electrons_per_atom": 2.0, "centre_eV": null, "lower_mark_eV": null, "upper_mark_eV": -1.6}, "La 4f": {"electrons_per_atom": 0.2, "centre_eV": -2.13, "lower_mark_eV": -4.6, "upper_mark_eV": -0.9}, "Pa 6d": {"electrons_per_atom": 2.6, "centre_eV": null, "lower_mark_eV": null, "upper_mark_eV": -1.9}, "Pa 5f": {"electrons_per_atom": 1.9, "centre_eV": -1.06, "lower_mark_eV": -3.1, "upper_mark_eV": -0.2}, "Te 5s": {"electrons_per_atom": 1.7, "centre_eV": -11.36, "lower_mark_eV": -12.6, "upper_mark_eV": -9.6}, "Te 5p": {"electrons_per_atom": 4.3, "centre_eV": -3.02, "lower_mark_eV": -4.9, "upper_mark_eV": -1.5}}, "states_at_the_fermi_level_per_eV_per_atom": 0.23, "mean_states_per_eV_per_atom_in_ranges_from_the_fermi_level": {"−1.5 to 0 eV": 0.34, "−0.3 to 0 eV": 0.24, "0 to 0.3 eV": 0.32, "0 to 1.5 eV": 1.5}, "shares_at_the_fermi_level_percent": {"Pa 5f": 50, "Te 5p": 25, "Pa 6d": 9, "La 5d": 8, "La 4f": 2, "Te 5s": 1, "the rest": 3}, "states_at_the_fermi_level_per_eV_per_atom_of_its_element": {"La 5d": 0.11, "La 4f": 0.03, "Pa 6d": 0.13, "Pa 5f": 0.69, "Te 5s": 0.004, "Te 5p": 0.086}}, "ground_state": {"method": "r²SCAN+rVV10", "program": "our DFT code", "energy_above_hull_meV_per_atom": 32, "magnetic_order": "antiferromagnetic", "kind_of_order_is_decided_in_this_method": false}, "notes_on_the_results": {"notes": ["Part of La 5d lies far down, among the s bands, which pull its lower mark down to −9.8 eV, and can pull its centre too, which comes out at −3.55 eV, so neither is given as a value.", "Part of Pa 6d lies far down, among the s bands, which pull its lower mark down to −11.2 eV, and can pull its centre too, which comes out at −4.19 eV, so neither is given as a value.", "Within 1.5 eV of the Fermi level the density of states, per eV and atom and averaged over about 0.1 eV, is highest (3.16) at +1.20 eV. Within 1.5 eV of the Fermi level it is lowest (0.10) at −0.90 eV.", "The remaining notes are on the crystal's structure and ground state.", "The magnetic order is undecided, since the lowest states are too close to rank with confidence.", "Spin–orbit coupling takes the ground state's density of states at the Fermi level from 0.23 to 0.35 per eV per atom."]}, "run_times": {"this_property": ["Our DFT code, r²SCAN+rVV10 single point with density of states (24 atoms, 90 k-points, 396-point k-mesh for the density of states, spin-polarised): 7.5 min on 16 vCPUs (Intel Xeon)."]}}